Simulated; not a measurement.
{"material": "amorphous SiO₂/largely crystalline HfO₂ with an oxide layer of 75% Ta and 25% Sn", "family": "dipole layers between amorphous silica and largely crystalline hafnia", "design": {"dopant": "Ta", "codopant": "Sn", "share": 25}, "added_cations_1e14_per_cm2": {"Sn": 1.81, "Ta": 5.44}, "method": "Learned potentials made this structure. NEP89 quenched the two films, and PET-MAD relaxed them, and then, with every mass set to 25 u, melted the middle of the stack at 5000 K, held it at 3200 K for 4.5 ps, cooled it to 1400 K in 9 ps and then to 100 K, and relaxed it. r²SCAN at 500 eV (PAW, Γ point, dipole correction) then relaxed it for up to 12 steps, towards 0.12 eV/Å. Atoms tagged 0 stayed where the potentials put them, and those tagged 2 moved as one body. The undoped stacks' and crystalline oxides' values were calculated beforehand in the DFT code, with the same PAW files. A threshold shift is the vacuum step of a blank, which is the same stack with a layer of HfO₂, less this stack's.", "check_against_measurements": "This method missed its check: for six elements, differences between mean shifts were 0.32 V off, where 0.25 was allowed and predicting no change gives 0.44. That supports a large change's direction, and not its size. The other quantities are unchecked. No measured shift was compared for Sn.", "limits": "There is no silicon channel, gate metal or fixed charge, and the layer was put at the interface by hand. The potentials have no explicit long-range electrostatics. PET-MAD's energies favour large dipoles more than r²SCAN's do, so it probably exaggerates differences between layers. The slab's free faces can set its gap. The melt's height is fixed by an assumed volume for each oxide, which the added thickness mostly repeats.", "note": "This is one small glass. Its step scatters from glass to glass by 0.6 to 1.2 V, depending on the layer, so only the mean of many is a prediction. A state's shares are as the DFT code divides it among the atoms, and another division would give other shares.", "zero_of_the_shifts": "The blank only adds HfO₂ to HfO₂, which should shift nothing, yet its vacuum step lies 0.26 ± 0.05 V from that of the stack with no layer, for an unknown cause. So the zero of these shifts is unsure by about that much, and those from the blank were mostly more negative than the measured ones. This layer's mean shift is negative from the blank and positive from the stack with no layer, so the calculation doesn't show which way it moves a threshold.", "threshold_shift_of_all_cells_V": {"mean": -0.155, "standard_error": 0.073, "cells": 118, "mean_from_the_stack_with_no_layer": 0.145}, "r2SCAN": {"vacuum_step_hafnia_less_silica_eV": -2.792, "slab_gap_eV": 3.185, "highest_filled_state_shares": {"Si": 0.02, "O": 0.97, "Hf": 0.01, "Ta": 0.0, "Sn": 0.01}, "lowest_empty_state_shares": {"Si": 0.0, "O": 0.35, "Hf": 0.09, "Ta": 0.56, "Sn": 0.0}, "threshold_shift_V": 0.65, "largest_force_left_eV_per_angstrom": 0.675, "dopants": {"Sn": {"effective_coordination_number": 4.93, "oxygen_bond_angstrom": 2.024, "share_of_its_oxygens_on_Si": 0.67, "share_of_its_oxygens_on_Hf": 0.11}, "Ta": {"effective_coordination_number": 4.9, "oxygen_bond_angstrom": 1.931, "share_of_its_oxygens_on_Si": 0.21, "share_of_its_oxygens_on_Hf": 0.64}}, "Si_O_Si_bridges": 42, "oxygens_on_one_Si": 12, "O_O_bonds": 0}, "structure_from_the_learned_potentials": {"cell_angstrom": [10.5, 10.5, 30.0], "elements": "Si Si O O O Si O Si Si O O Si O O Si O O O O O O Si O O Si Si Si Si O O O Si O O O O Si O Si O O O O O Si O O O Si O O Si O Si O O Si O O O Si O Si O O O O O Si O Si O Hf O Hf O O O O O O O O O Hf Hf Hf Hf O O O O O O O Hf Hf Hf O O O O O Hf Hf O O O O Hf O Hf O O O Hf O Hf Hf O Hf O O Hf O O O O Hf Hf Hf O Hf O O O O O Hf O Hf O O O O O O O Ta O Ta O Ta Ta O O Sn O O O O O O O Ta Ta O O O Sn O", "tags": "110100111011100001001011010000100110001000000011011111000101111100111011111111111121212121222112112221222221222212122122121212212121112121111222111111111111111111111111111", "positions_angstrom": [[1.377, 7.368, 13.718], [5.69, 7.465, 9.677], [6.332, 1.3, 5.344], [0.76, 4.246, 14.188], [5.314, 8.679, 8.551], [4.929, 1.329, 6.198], [7.298, 1.66, 12.962], [8.618, 4.029, 10.659], [4.721, 0.672, 11.407], [9.841, 3.925, 7.071], [7.279, 3.978, 11.585], [6.989, 9.079, 11.999], [1.378, 1.902, 11.469], [1.359, 10.039, 5.591], [8.41, 9.022, 7.538], [3.289, 8.158, 5.771], [5.456, 6.79, 6.567], [9.564, 5.293, 10.971], [3.045, 9.826, 7.784], [9.927, 9.384, 7.109], [4.435, 6.539, 10.136], [8.284, 3.799, 7.533], [5.599, 3.583, 13.599], [0.921, 8.924, 13.946], [10.483, 0.13, 6.236], [0.43, 10.375, 14.412], [7.74, 1.018, 6.118], [6.879, 6.454, 7.262], [4.402, 2.863, 6.278], [0.426, 1.409, 7.106], [10.227, 0.379, 10.041], [3.821, 6.833, 6.55], [3.861, 0.31, 5.507], [5.611, 10.155, 17.289], [8.916, 3.185, 14.221], [8.003, 7.577, 6.933], [0.567, 2.962, 7.497], [3.082, 6.84, 8.028], [0.172, 1.927, 10.372], [7.867, 2.301, 7.105], [8.279, 9.181, 9.13], [9.19, 0.723, 5.365], [6.716, 6.516, 8.881], [3.444, 5.372, 5.924], [4.472, 10.071, 8.557], [1.948, 3.514, 6.923], [4.543, 10.257, 19.637], [4.154, 0.139, 10.007], [2.856, 9.693, 6.153], [10.457, 8.216, 10.365], [9.397, 2.649, 11.05], [3.317, 5.782, 9.224], [6.431, 7.927, 11.016], [8.448, 1.677, 14.084], [8.104, 3.951, 9.124], [0.556, 2.949, 9.115], [3.469, 4.04, 6.873], [5.896, 10.233, 11.888], [7.447, 10.14, 6.9], [6.991, 8.643, 13.547], [4.206, 3.321, 14.363], [3.468, 0.573, 12.41], [2.299, 1.626, 12.767], [3.054, 2.956, 13.296], [3.98, 4.497, 8.378], [5.157, 0.792, 7.731], [1.935, 5.511, 9.995], [8.487, 9.549, 11.61], [6.399, 2.876, 12.354], [7.414, 4.981, 6.837], [9.428, 9.451, 10.288], [2.1, 7.221, 12.278], [7.673, 6.564, 20.429], [1.821, 3.236, 16.771], [5.612, 3.97, 19.003], [10.484, 5.711, 16.198], [5.384, 7.118, 15.427], [6.128, 2.471, 17.401], [2.2, 6.703, 14.963], [4.64, 7.517, 18.642], [10.256, 7.659, 18.631], [9.417, 0.194, 20.824], [2.359, 9.603, 24.647], [6.079, 5.353, 20.461], [2.357, 2.919, 23.122], [0.702, 1.183, 20.565], [5.856, 8.168, 23.128], [4.017, 6.576, 16.776], [4.107, 6.764, 22.642], [7.566, 7.994, 18.78], [9.359, 9.599, 24.652], [7.607, 9.286, 22.835], [2.356, 1.542, 24.594], [9.332, 5.459, 20.904], [9.29, 8.031, 20.968], [4.109, 0.253, 24.219], [8.997, 6.602, 17.19], [7.709, 1.458, 20.601], [2.358, 6.793, 24.597], [0.608, 9.286, 22.832], [0.61, 6.765, 22.641], [0.621, 10.071, 18.997], [0.607, 4.036, 22.829], [5.857, 2.919, 23.122], [7.608, 0.252, 24.22], [2.355, 4.351, 24.648], [7.606, 6.766, 22.641], [2.35, 2.739, 20.927], [4.106, 1.515, 22.638], [7.608, 5.502, 24.221], [0.61, 1.514, 22.636], [9.358, 2.918, 23.122], [9.384, 2.693, 21.027], [5.859, 4.347, 24.651], [5.834, 7.938, 20.874], [4.107, 5.503, 24.223], [7.609, 1.514, 22.637], [9.132, 9.363, 19.332], [0.608, 5.502, 24.22], [9.358, 6.789, 24.595], [0.439, 6.757, 20.426], [4.108, 4.037, 22.834], [0.791, 5.079, 19.402], [9.358, 8.168, 23.126], [2.358, 7.378, 20.798], [4.111, 9.289, 22.831], [9.358, 1.538, 24.59], [0.415, 10.208, 16.06], [2.359, 8.169, 23.125], [4.212, 6.573, 20.492], [0.608, 0.253, 24.218], [2.646, 8.288, 17.136], [3.855, 1.38, 20.622], [8.683, 0.603, 18.215], [5.857, 9.597, 24.656], [7.114, 10.153, 19.945], [9.358, 4.349, 24.649], [2.336, 0.163, 20.889], [9.534, 3.954, 19.413], [7.822, 1.312, 15.565], [2.215, 3.8, 18.679], [5.859, 1.537, 24.589], [7.608, 4.037, 22.832], [5.855, 6.788, 24.597], [1.52, 0.993, 14.031], [5.786, 2.345, 20.914], [3.68, 4.585, 15.223], [2.86, 0.583, 17.31], [1.684, 4.77, 15.682], [3.758, 4.772, 19.768], [1.609, 9.741, 17.417], [4.416, 1.975, 15.373], [7.141, 7.208, 14.773], [4.642, 1.273, 17.072], [7.814, 6.091, 13.413], [10.451, 6.6, 13.325], [9.359, 5.086, 14.261], [8.3, 8.078, 16.027], [7.616, 2.956, 19.214], [5.266, 5.172, 17.563], [5.309, 2.188, 11.357], [2.475, 5.519, 17.482], [9.53, 0.473, 13.874], [9.308, 3.355, 17.334], [5.788, 9.076, 19.003], [8.063, 2.051, 17.262], [8.234, 5.483, 18.699], [0.599, 2.533, 19.072], [7.941, 5.571, 15.806], [0.617, 6.511, 11.128], [4.016, 2.426, 18.673]]}, "structure_after_r2SCAN": {"cell_angstrom": [10.5, 10.5, 30.0], "elements": "Si Si O O O Si O Si Si O O Si O O Si O O O O O O Si O O Si Si Si Si O O O Si O O O O Si O Si O O O O O Si O O O Si O O Si O Si O O Si O O O Si O Si O O O O O Si O Si O Hf O Hf O O O O O O O O O Hf Hf Hf Hf O O O O O O O Hf Hf Hf O O O O O Hf Hf O O O O Hf O Hf O O O Hf O Hf Hf O Hf O O Hf O O O O Hf Hf Hf O Hf O O O O O Hf O Hf O O O O O O O Ta O Ta O Ta Ta O O Sn O O O O O O O Ta Ta O O O Sn O", "tags": "110100111011100001001011010000100110001000000011011111000101111100111011111111111121212121222112112221222221222212122122121212212121112121111222111111111111111111111111111", "positions_angstrom": [[1.321, 7.766, 13.434], [5.7, 7.483, 9.677], [6.332, 1.3, 5.344], [0.515, 4.82, 14.408], [5.314, 8.679, 8.551], [4.929, 1.329, 6.198], [7.097, 1.813, 13.129], [8.604, 3.928, 10.671], [4.735, 0.785, 11.316], [9.841, 3.925, 7.071], [7.248, 3.993, 11.563], [7.04, 9.254, 11.839], [1.4, 1.914, 11.449], [1.359, 10.039, 5.591], [8.41, 9.022, 7.538], [3.289, 8.158, 5.771], [5.456, 6.79, 6.567], [9.607, 5.131, 11.248], [3.045, 9.826, 7.784], [9.927, 9.384, 7.109], [4.457, 6.536, 10.138], [8.284, 3.799, 7.533], [5.483, 3.797, 13.553], [0.635, 9.208, 13.74], [10.483, 0.13, 6.236], [0.332, 10.628, 14.4], [7.74, 1.018, 6.118], [6.879, 6.454, 7.262], [4.402, 2.863, 6.278], [0.426, 1.409, 7.106], [10.35, 0.314, 9.986], [3.821, 6.833, 6.55], [3.861, 0.31, 5.507], [5.654, 10.681, 17.255], [8.976, 3.466, 13.704], [8.003, 7.577, 6.933], [0.567, 2.962, 7.497], [3.082, 6.84, 8.028], [0.203, 1.883, 10.338], [7.867, 2.301, 7.105], [8.279, 9.181, 9.13], [9.19, 0.723, 5.365], [6.716, 6.516, 8.881], [3.444, 5.372, 5.924], [4.472, 10.071, 8.557], [1.948, 3.514, 6.923], [4.622, 11.28, 19.403], [4.08, 0.186, 9.983], [2.856, 9.693, 6.153], [10.416, 8.112, 10.078], [9.328, 2.494, 10.961], [3.349, 5.784, 9.216], [6.409, 8.03, 11.0], [8.394, 2.035, 14.059], [8.104, 3.951, 9.124], [0.556, 2.949, 9.115], [3.469, 4.04, 6.873], [6.099, 10.492, 11.508], [7.447, 10.14, 6.9], [6.912, 9.036, 13.426], [4.088, 3.602, 14.356], [3.556, 0.658, 12.428], [2.344, 1.698, 12.747], [2.993, 3.067, 13.288], [3.98, 4.497, 8.378], [5.157, 0.792, 7.731], [1.964, 5.485, 10.004], [8.617, 9.516, 11.576], [6.266, 3.002, 12.366], [7.414, 4.981, 6.837], [9.49, 9.427, 10.206], [2.063, 7.639, 12.006], [7.732, 7.42, 20.428], [1.749, 3.942, 16.855], [5.61, 4.666, 19.104], [10.926, 6.566, 16.592], [5.497, 7.522, 15.398], [6.072, 2.993, 17.654], [2.14, 7.178, 14.672], [4.755, 8.285, 18.736], [10.524, 8.716, 18.505], [9.427, 1.053, 20.931], [2.392, 10.445, 24.67], [6.154, 6.191, 20.476], [2.39, 3.761, 23.145], [0.714, 2.025, 20.574], [5.889, 9.01, 23.15], [4.287, 7.271, 16.944], [4.14, 7.606, 22.664], [7.625, 8.919, 18.82], [9.391, 10.441, 24.675], [7.64, 10.128, 22.858], [2.389, 2.385, 24.617], [9.388, 6.316, 20.96], [9.368, 8.873, 20.936], [4.142, 1.096, 24.242], [9.215, 7.246, 17.0], [7.739, 2.351, 20.6], [2.39, 7.635, 24.62], [0.64, 10.128, 22.854], [0.643, 7.608, 22.663], [0.581, 11.075, 19.017], [0.64, 4.878, 22.852], [5.89, 3.762, 23.145], [7.641, 1.094, 24.243], [2.388, 5.193, 24.671], [7.639, 7.608, 22.664], [2.372, 3.558, 20.973], [4.139, 2.357, 22.661], [7.641, 6.345, 24.243], [0.643, 2.356, 22.659], [9.39, 3.761, 23.144], [9.412, 3.552, 21.056], [5.892, 5.19, 24.674], [5.867, 8.788, 20.936], [4.14, 6.345, 24.245], [7.642, 2.357, 22.66], [9.177, 10.295, 19.394], [0.641, 6.344, 24.242], [9.391, 7.632, 24.617], [0.516, 7.612, 20.442], [4.141, 4.879, 22.856], [0.886, 5.98, 19.408], [9.39, 9.011, 23.149], [2.418, 8.211, 20.833], [4.144, 10.131, 22.853], [9.39, 2.381, 24.613], [0.397, 10.399, 16.044], [2.392, 9.011, 23.147], [4.291, 7.351, 20.551], [0.641, 1.096, 24.241], [2.69, 8.761, 17.198], [3.849, 2.185, 20.654], [8.629, 1.6, 18.421], [5.89, 10.439, 24.679], [7.119, 11.01, 20.057], [9.391, 5.191, 24.672], [2.364, 0.962, 20.917], [9.594, 4.843, 19.438], [7.932, 2.114, 15.645], [2.246, 4.579, 18.676], [5.892, 2.379, 24.612], [7.641, 4.879, 22.855], [5.888, 7.63, 24.62], [1.509, 1.136, 14.012], [5.796, 3.198, 20.932], [3.567, 4.953, 15.029], [2.77, 0.918, 17.383], [1.726, 5.428, 15.646], [3.816, 5.575, 19.818], [1.424, 10.009, 17.542], [4.323, 2.461, 15.598], [7.198, 7.64, 14.649], [4.468, 1.731, 17.302], [7.6, 6.435, 13.21], [10.444, 6.902, 12.964], [9.238, 5.388, 13.647], [8.27, 8.618, 15.902], [7.635, 3.954, 19.302], [5.588, 5.909, 17.652], [5.204, 2.346, 11.324], [2.842, 6.083, 17.39], [9.416, 0.773, 13.984], [9.22, 4.282, 17.378], [5.887, 9.891, 19.048], [8.004, 2.93, 17.308], [8.471, 6.503, 18.712], [0.582, 3.425, 19.138], [8.433, 6.165, 15.494], [0.662, 6.569, 11.004], [3.878, 3.169, 18.712]]}, "run_times": ["melt and quench of 2 cells with the learned potential PET-MAD, 64 runs (171 atoms): 2,475 to 5,397 s each on 4 vCPUs (AMD EPYC, Intel Xeon).", "r²SCAN relaxation, 128 runs (171 atoms): 139 to 2,448 s each on 16 vCPUs (AMD EPYC, Intel Xeon).", "HSE06 single point, 4 runs (171 atoms): 484 to 1,053 s each on 16 vCPUs (AMD EPYC, Intel Xeon)."]}